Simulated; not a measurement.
{"formula": "NiGeSe", "space_group": "Pca2_1", "property": "orbital make-up of the electronic states", "method": {"name": "r²SCAN, with Löwdin's projections of the states", "program": "our DFT code", "known_error": "In our tests on 61 crystals, our DFT code and VASP agreed within 0.05 eV on a centre and 1 point on a share nine times in ten, but another choice of orbitals often changes a share by 10 to 60% of itself, and typically moves a centre by 0.1 eV, or by 0.3 for an early metal's d and 0.7 for a metal's p."}, "notes": ["Our DFT code projects the states on free atoms' orbitals, made orthogonal by Löwdin's method, and our own script averages over energy, so counts and shares are approximate.", "A shell's centre is the mean energy of the middle 80% of its filled states, over all its element's atoms, and its marks are the means around their 10% and 90% points. Its count includes its share of the bonds, so a formally empty shell has one too.", "Energies are from the Fermi level, and states are counted down to −12 eV, or −17 for Ge 4s, Ge 4p and Se 4p. A shell may have gaps between its marks, so its centre is a mean and needn't be a level. Weight in a distant band can pull a mark far out, and the centre too.", "Densities of states are of both spins, and are converged to about 5%, except beside narrow peaks and in dips. Those at the Fermi level are averaged over about 0.1 eV, so beside a steep edge they take in its tail.", "The rest of the states lies in shells that aren't named, such as most elements' outer s, or in no orbital, as between the atoms. Most metals' empty p shells aren't projected on, so their neighbours' counts and shares take in part of that weight.", "These states are calculated without spin–orbit coupling, which would split Se 4p."], "caution": "The crystal's structure or ground state is in some doubt; see the notes after the results.", "structure": {"cell": {"a": 5.794, "b": 5.831, "c": 5.774}, "sites": [["Ni", "4a", 0.0022, 0.25, 0], ["Ge", "4a", 0.124, 0.3786, 0.3763], ["Se", "4a", 0.1224, 0.868, 0.1217]], "relaxed_in": "r²SCAN", "starting_structure": "a calculated one, made by putting other elements into a structure from the Materials Project or the Crystallography Open Database and relaxing it with the learned potential PET-OMat"}, "values": {"filled_shells": {"Ni 3d": {"electrons_per_atom": 8.8, "centre_eV": -2.19, "lower_mark_eV": -3.8, "upper_mark_eV": -1.3}, "Ge 4s": {"electrons_per_atom": 1.6, "centre_eV": -8.09, "lower_mark_eV": -10.8, "upper_mark_eV": -3.5}, "Ge 4p": {"electrons_per_atom": 2.5, "centre_eV": -3.34, "lower_mark_eV": null, "upper_mark_eV": -0.8}, "Se 4p": {"electrons_per_atom": 4.4, "centre_eV": -3.69, "lower_mark_eV": -6.8, "upper_mark_eV": -0.9}}, "states_at_the_fermi_level_per_eV_per_atom": 0.049, "mean_states_per_eV_per_atom_in_ranges_from_the_fermi_level": {"−1.5 to 0 eV": 0.67, "−0.3 to 0 eV": 0.22, "0 to 0.3 eV": 0.05, "0 to 1.5 eV": 0.29}, "shares_at_the_fermi_level_percent": {"Se 4p": 36, "Ni 3d": 34, "Ge 4p": 20, "Ge 4s": 5, "the rest": 6}, "states_at_the_fermi_level_per_eV_per_atom_of_its_element": {"Ni 3d": 0.049, "Ge 4s": 0.007, "Ge 4p": 0.029, "Se 4p": 0.053}}, "ground_state": {"method": "r²SCAN", "program": "our DFT code", "energy_above_hull_meV_per_atom": 22, "magnetic_order": "none"}, "notes_on_the_results": {"notes": ["Part of Ge 4p lies far down, among the s bands, which pull its lower mark down to −9.2 eV, so that isn't given as a value.", "Within 1.5 eV of the Fermi level the density of states, per eV and atom and averaged over about 0.1 eV, is highest (1.73) at the lower end of that range. Within 1.5 eV of the Fermi level it is lowest (0.030) at +0.05 eV.", "The remaining notes are on the crystal's structure and ground state.", "The crystal lies 22 meV per atom above another structure of this formula, one from OQMD in space group P2_1/c.", "The ground state's bands, in r²SCAN, touch or overlap only slightly, and that functional can close a real gap."]}, "run_times": {"this_property": ["Our DFT code, r²SCAN single point with density of states (12 atoms, 6×6×6 k-mesh, 1,584-point k-mesh for the density of states): 2.4 min on 16 vCPUs (Intel Xeon)."]}}